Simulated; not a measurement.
{"formula": "Fe6O5F7", "space_group": "P1", "property": "band gap and magnetic moments under pressure", "method": {"name": "r²SCAN+U (U = 2.5 eV on Fe), from cells of slightly less and more volume with the shape and atoms relaxed, at 0 K", "program": "dft", "known_error": "In our tests of r²SCAN on nine mostly stiff crystals without moments, the gap's dE/d ln V was on average 1.0 eV from the measured one and its dE/dP 7 meV per GPa, though a soft crystal's error per GPa can be many times that, and those tests say nothing of a magnet's slopes."}, "notes": ["The remaining notes are on the crystal's structure and ground state.", "In our tests on five chlorides and bromides, the gap in r²SCAN with a U was up to 1.5 eV too narrow. We have tested no fluoride, whose gap may be several eV too narrow.", "r²SCAN+U can choose the wrong magnetic order, or give one to a crystal that really has none."], "caution": "Some of these results are doubtful; see the notes after them.", "values": {"gap_slope_with_pressure_meV_per_GPa": null, "gap_slope_with_log_volume_eV": null, "least_direct_gap_slope_with_log_volume_eV": 0.06, "log_moment_slope_with_log_volume": 0.12, "hydrostatic_bulk_modulus_GPa": 144}, "structure": {"cell": {"a": 4.692, "b": 5.606, "c": 7.664, "alpha": 85.51, "beta": 88.04, "gamma": 87.7}, "sites": [["Fe", "1a", 0, 0, 0], ["Fe", "1a", 0.0014, 0.3732, 0.6773], ["Fe", "1a", 0.4368, 0.5308, 0.9985], ["Fe", "1a", 0.4643, 0.8444, 0.6688], ["Fe", "1a", 0.5033, 0.1848, 0.3335], ["Fe", "1a", 0.9446, 0.7153, 0.3359], ["O", "1a", 0.1757, 0.0611, 0.7697], ["O", "1a", 0.1783, 0.7221, 0.1124], ["O", "1a", 0.2773, 0.5596, 0.7727], ["O", "1a", 0.7756, 0.6511, 0.5669], ["O", "1a", 0.7871, 0.9971, 0.2237], ["F", "1a", 0.1764, 0.3865, 0.431], ["F", "1a", 0.2736, 0.8816, 0.44], ["F", "1a", 0.273, 0.2294, 0.0945], ["F", "1a", 0.6781, 0.5029, 0.221], ["F", "1a", 0.6768, 0.8147, 0.9023], ["F", "1a", 0.6815, 0.1517, 0.5843], ["F", "1a", 0.7728, 0.3242, 0.9091]], "relaxed_in": "r²SCAN+U (U = 2.5 eV on Fe)", "starting_structure": "a calculated one from the Materials Project"}, "ground_state": {"method": "r²SCAN+U", "program": "dft", "energy_above_hull_meV_per_atom": 43, "band_gap_eV": 1.25, "magnetic_order": "ferrimagnetic"}, "notes_on_the_results": {"notes": ["With 2% less and more volume (steps of 0.02 in ln V), and the shape and atoms relaxed, in the same magnetic order, the pressure changes by +3.03 and −2.71 GPa, which is a bulk modulus of 144 GPa. Each 1% of volume changes a by 0.42%, b by 0.33% and c by 0.26%, and the angles too.", "The r²SCAN+U gap changes by −5 meV when squeezed and by −9 meV when stretched. Those make no single slope, as the bottom of the conduction bands moves to another k-point when stretched. The squeezed side alone gives a dE/d ln V of 0.24 eV and the stretched side −0.44, and neither counts as a result.", "The least direct gap changes by −2 meV when squeezed and by +1 meV when stretched, so its dE/d ln V is 0.06 eV and its dE/dP is −0.4 meV per GPa.", "The integral of the spin density's size, which is 1.47 μB per atom, changes by −0.25% when squeezed and by +0.25% when stretched, so d ln m/d ln V is 0.12. The net moment doesn't change.", "A slope of under 1 eV in the volume is within the method's error, so even its sign is unsure.", "The remaining notes are on the crystal's structure and ground state.", "Another structure of this formula, one from the Materials Project in space group C2, lies 10 meV per atom below the crystal."]}, "run_times": {"this_property": ["r²SCAN+U relaxation in a fixed cell, 11 runs (18 atoms, 192 k-points, spin-polarised): from 80 s (2 steps) to 5.6 min (6 steps) on 16 vCPUs (Intel Xeon), summing to 38 min.", "r²SCAN+U single point with band energies, 3 runs (18 atoms, 192 k-points, spin-polarised): from 70 s (bands at 75 k-points) to 1.8 min (bands at 96 k-points) on 16 vCPUs (Intel Xeon), summing to 4.2 min.", "Together these used 11 vCPU-hours."]}}